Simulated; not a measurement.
{"formula": "BaTi4Se8", "space_group": "R-3m", "property": "Bader charges", "method": {"name": "r²SCAN+rVV10, with Bader's analysis of the density", "program": "our DFT code", "known_error": "In our tests on over 100 crystals, our DFT code's and VASP's mean charges of an element differed by 0.01 e in the median, and by about 0.3 e at most, in perchlorates, where our DFT code's match a calculation with all the electrons."}, "notes": ["Sites are numbered by element in the order of the structure's list, and are given only where an element's atoms differ by 0.05 e or more.", "A Bader charge is not an oxidation state: in a salt it's usually smaller, and in an alloy it also counts how the atoms share the space.", "Our own script averages the atoms' charges, and gives any maximum of the density on a bond between two like atoms of a non-metal or metalloid to those atoms.", "Electrons between the atoms, as in an electride, count as an atom's unless the density has a maximum there.", "The remaining notes are on the crystal's structure and ground state.", "Without a U, r²SCAN+rVV10 can turn an insulating sulfide or selenide with moments into a metal, as r²SCAN did GaV₄S₈ in our tests, though most such metals had no gap in HSE06 either."], "caution": "The crystal's structure or ground state is in some doubt; see the notes after the results.", "structure": {"cell": {"a": 7.211, "c": 23.406}, "sites": [["Ba", "3a", 0, 0, 0], ["Ti", "3b", 0, 0, 0.5], ["Ti", "9d", 0.5, 0, 0.5], ["Se", "6c", 0, 0, 0.2311], ["Se", "18h", 0.1641, 0.8359, 0.5646]], "relaxed_in": "r²SCAN+rVV10", "starting_structure": "a calculated one from the Alexandria database"}, "values": {"mean_charges_e": {"Ba": 1.52, "Ti": 1.68, "Se": -1.03}, "charges_of_unlike_sites_e": {"Se1": -0.97, "Se2": -1.05}, "mean_basin_volumes_Å3": {"Ba": 30.1, "Ti": 9.8, "Se": 32.8}}, "ground_state": {"method": "r²SCAN+rVV10", "program": "our DFT code", "energy_above_hull_meV_per_atom": 22, "magnetic_order": "ferromagnetic", "kind_of_order_is_decided_in_this_method": false}, "notes_on_the_results": {"notes": ["The basins leave out 6% of the cell, where the density is under 0.001 electrons per bohr³.", "The remaining notes are on the crystal's structure and ground state.", "The magnetic order is undecided, since the lowest states are too close to rank with confidence. DFT often gives a metal weak moments that the real one lacks, so this one's may not be real."]}, "run_times": {"this_property": ["Our DFT code, r²SCAN+rVV10 single point with Bader charges (13 atoms, 400 k-points, spin-polarised): 58 s on 16 vCPUs (AMD EPYC)."]}}